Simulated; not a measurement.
{"formula": "In2IrO6", "space_group": "Pnnm", "property": "Bader charges", "method": {"name": "r²SCAN, with Bader's analysis of the density", "program": "our DFT code", "known_error": "In our tests on over 100 crystals, our DFT code's and VASP's mean charges of an element differed by 0.01 e in the median, and by about 0.3 e at most, in perchlorates, where our DFT code's match a calculation with all the electrons."}, "notes": ["Sites are numbered by element in the order of the structure's list, and are given only where an element's atoms differ by 0.05 e or more.", "A Bader charge is not an oxidation state: in a salt it's usually smaller, and in an alloy it also counts how the atoms share the space.", "Our own script averages the atoms' charges, and gives any maximum of the density on a bond between two like atoms of a non-metal or metalloid to those atoms.", "The values leave out spin–orbit coupling.", "The remaining notes are on the crystal's structure and ground state.", "The magnetic orders were compared without spin–orbit coupling, which is strong on Ir, and can change which is lowest.", "r²SCAN can choose the wrong magnetic order, or give one to a crystal that really has none."], "caution": "The crystal's structure or ground state is in some doubt; see the notes after the results.", "values": {"mean_charges_e": {"In": 2.01, "Ir": 2.31, "O": -1.06}, "charges_of_unlike_sites_e": {"O1": -0.98, "O2": -1.09}, "mean_basin_volumes_Å3": {"In": 12.1, "Ir": 10.6, "O": 14.1}}, "structure": {"cell": {"a": 5.049, "b": 5.38, "c": 8.784}, "sites": [["In", "4e", 0, 0, 0.2004], ["Ir", "2c", 0, 0.5, 0], ["O", "4g", 0.1915, 0.1994, 0], ["O", "8h", 0.2123, 0.6581, 0.1575]], "relaxed_in": "r²SCAN", "starting_structure": "a calculated one from the Alexandria database"}, "ground_state": {"method": "r²SCAN", "program": "our DFT code", "energy_above_hull_meV_per_atom": 86, "magnetic_order": "antiferromagnetic"}, "notes_on_the_results": {"notes": ["The remaining notes are on the crystal's structure and ground state.", "Without a U, the gap in r²SCAN of a compound with moments on an open d shell can be several times too narrow."]}, "run_times": {"this_property": ["Our DFT code, r²SCAN single point with Bader charges (36 atoms, 90 k-points, spin-polarised): 42 s on 16 vCPUs (AMD EPYC)."]}}